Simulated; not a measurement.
{"formula": "CeCuGa3", "space_group": "I4mm", "property": "a calculation that gave no result", "of": {"calculation": "magnetocrystalline anisotropy", "settings": {"functional": "r2SCAN", "self-consistent": false}}, "method": {"name": "magnetocrystalline anisotropy, for the crystal as relaxed in r²SCAN", "program": "dft"}, "notes": ["The remaining notes are on the crystal's structure and ground state.", "r²SCAN leaves the 4f electron of trivalent Ce at the Fermi level, which can make an insulator a metal. A partly filled 4f shell has several states in r²SCAN, and a calculation can end in one that is up to 0.1 eV per atom above the lowest.", "r²SCAN can give a metal moments that are too large, or that the real one lacks, and can choose the wrong order."], "caution": "The crystal's structure or ground state is in some doubt; see the notes after the results.", "structure": {"cell": {"a": 4.245, "c": 10.329}, "sites": [["Ce", "2a", 0, 0, 0], ["Cu", "2a", 0, 0, 0.3621], ["Ga", "2a", 0, 0, 0.5922], ["Ga", "4b", 0, 0.5, 0.247]], "relaxed_in": "r²SCAN", "starting_structure": "a measured one from the Crystallography Open Database"}, "ground_state": {"method": "r²SCAN", "program": "dft", "energy_above_hull_meV_per_atom": 0, "magnetic_order": "antiferromagnetic", "kind_of_order_is_decided_in_this_method": false}, "notes_on_the_results": {"notes": ["The anisotropy is not settled, since the spins' response to spin–orbit coupling could not be solved.", "The remaining notes are on the crystal's structure and ground state.", "Learned potentials relaxed some other structures of this formula and put them higher, and DFT didn't calculate them, so one may still be lower.", "The magnetic order is undecided, since the lowest states are too close to rank with confidence.", "In its magnetic order, a distortion strains the crystal by up to 0.2% and shifts atoms by up to 0.01 Å, which is averaged out in the structure that is given."]}, "run_times": {"this_calculation": ["r²SCAN single point with force-theorem magnetic anisotropy, stopped by an error (10 atoms, 240 k-points, spin-polarised): 6.9 min on 16 vCPUs (AMD EPYC)."]}}